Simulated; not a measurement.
{"reaction": "[V(NH₃)(H₂O)₅]³⁺ + e⁻ ⇌ [V(NH₃)(H₂O)₅]²⁺", "what": "Reduction of V(III) with 1 × ammonia, at a net charge of +3, to V(II), with no proton", "ligand": {"name": "ammonia", "as_a_neutral_molecule": "NH₃", "SMILES_without_its_movable_protons,_and_with_its_donors_numbered": "[NH3:1]"}, "about": "An equilibrium in water at 25 °C and infinite dilution, of the sort that decides what wet etches, cleans and polishes dissolve and keep in solution. A complex here has one central atom, and is given in its lowest form found, with whatever number of bound waters that has. Ions and ligands are crossed to fill series, so many of these species would really precipitate, polymerise or react further, or form too slowly to be seen, and none of that is considered.", "series": ["Reduction of M(III) with 1 × ammonia, at a net charge of +3, to M(II), with no proton", "Reduction of V(III) with 1 × L, at a net charge of +3, to V(II), with no proton", "Reduction of V(III) with n × ammonia, at a net charge of +3, to V(II), with no proton", "Reduction of V(III) with 1 × ammonia, at a net charge of q, to V(II), with no proton"], "method": {"solvent": "There are two models of the water, both inside a continuum. The fuller one gives each solute 12 explicit outer waters, beyond any that are bound to its centre. The other has no outer waters. The continuum has no hydrogen bonds, and hydrates small or highly charged ions too weakly, so without outer waters a reaction that neutralises charge is often too favourable by many powers of ten.", "structures": "The learned potential OrbMol-v2, with a cheap continuum and corrections from DFT, searched the number of bound waters, the donors, the protons' places, the shape and the conformation. The lowest forms were then relaxed in B3LYP-D4 by PySCF, in C-PCM water with SMD's radii, with def2-SVP on H to F, def2-TZVP on heavier atoms (less the main groups' f functions), and diffuse functions on N, chalcogens and halogens. They were ranked by their free energy in ωB97M-V, the main method, less 8 kJ/mol for each bound water, which is our estimate of its gain from outer waters. The lowest was given outer waters, as were any close second and any likely form with one or two more bound waters, which may last only among outer ones. The lowest of those was then taken, by that method and the potential's vibrations, or by DFT's own where those were in doubt. It's used in every method. The model with no outer waters uses the form from which that cluster was begun, which needn't be its own lowest. Except under its clusters, a species is described below as it is with no outer waters.", "outer_waters": "The learned potential searched about 250 arrangements of the outer waters on that form, and B3LYP-D4 relaxed the whole of the likeliest cluster in which the solute keeps its protons and ligands. Its vibrations are from one-sided differences of DFT's forces, less the potential's estimate of their anharmonic error. A solute X has the chemical potential of X(H₂O)₁₂, less that of (H₂O)₁₂ at a twelfth of the liquid's concentration. One minimum so stands for the liquid's many arrangements. Bound waters may come off as it relaxes, which leaves more than 12 outer ones, and those further ones are subtracted at water's own chemical potential. The solute's conformation isn't searched again among the waters, so it may keep an inner hydrogen bond that they would really open. A free ligand, or an ion with only water's ligands, usually has the mean of two or three independent searches. Any CCSD(T) value with outer waters is ωB97M-V's, plus what CCSD(T) changes in the reaction without them, in which each proton is for this counted as H₃O⁺ less H₂O. There is none if a species has another form among the waters.", "free_energies": "All methods share the terms for nuclear motion: a rigid rotor with B3LYP-D4's unscaled harmonic vibrations, from differences of its forces, with Grimme's free-rotor entropy for modes under about 100 cm⁻¹. Small imaginary wavenumbers, which waters' nearly free turns often give, count as real. The terms include the spin's multiplicity and the symmetry number, which for a complex and its clusters is that of its donors on the nearest ideal polyhedron, halved if it's chiral and its ligand isn't. A linear complex has the whole molecule's, if that is larger. Other forms, conformers and orbital degeneracy aren't counted. Solutes are at 1 mol/L, and water is the pure liquid.", "stand_ins": "So it searched again, with a closed-shell element standing in for the centre, for the outer waters of [V(NH₃)(H₂O)₅]²⁺. DFT relaxed both results with the real element, and the second was taken if it was clearly lower or a new form.", "energies": "Final energies are single points by PySCF, in the def2-TZVPD basis with density fitting, in SMD's continuum of water at 25 °C, with SMD18's radii for Br and I and at least 2 Å for each metal. Elements past Kr have def2's scalar-relativistic core potentials, and there is no other relativity, no spin–orbit coupling and no counterpoise correction. The second continuum is C-PCM, with 1.2 times the van der Waals radii (1.32 Å for H, and at least 2.4 Å for metals) and no surface tensions. The values in a vacuum are on the same structures. There most ions with two or more negative charges don't bind their last electrons, which only the basis holds in. Open shells are unrestricted. Several fillings of the centre's open shell were tried where its levels lie close.", "water": "With outer waters, a water molecule's chemical potential is the step from (H₂O)₁₂ to (H₂O)₁₃, by the means of about 16 searches of each. Without them, it's that of one molecule in the continuum, at 55.34 mol/L.", "protons": "With outer waters, the proton's chemical potential is calculated, as the step from (H₂O)₁₂ to H⁺(H₂O)₁₂. Without them it isn't calculated: its hydration free energy is −1112.5 kJ/mol, which Tissandier and colleagues derived from measurements (as given by Kelly, Cramer and Truhlar, J. Phys. Chem. B 111, 408).", "electrons": "The electron is at the standard hydrogen electrode, with H₂ gas at 1 bar calculated in the same method.", "properties": "Charges, spins and Wiberg's bond orders are of ωB97M-V's orbitals in SMD, in intrinsic atomic orbitals that are built on the free atoms' Hartree–Fock orbitals. The frontier levels are that calculation's too, where the lowest empty one is often a diffuse state, and the dipole is about the centre of mass.", "tests": "Of 464 species that were searched again with twice the starts, 13 came out over 14 kJ/mol lower with outer waters, which is 2.5 powers of ten in a constant, and 13 as much higher. The largest fall was 25 kJ/mol. Of 925 searches of outer waters on ions that had several, 1 ended over 25 kJ/mol above their middle one, or the lower of two. Such a stray is left out, but wouldn't be noticed in a complex with a ligand, which nearly always has only one. In 189 reactions with no outer waters, ωB97M-V/def2-QZVPPD was 2.9 kJ/mol from the main method on average (4.2% of their free energies' mean size). In 189 reactions with no outer waters, ωB97M-V by Psi4 was 0.9 kJ/mol from the main method on average (1.3% of their free energies' mean size).", "runs": "The runs below include those on rival forms, whose warnings needn't apply to the forms that are used."}, "results": [{"model": "with 12 outer waters", "equation": "[V(NH₃)(H₂O)₅]³⁺ + e⁻ ⇌ [V(NH₃)(H₂O)₅]²⁺", "known_error": "Against 76 potentials that were measured, or follow from measured constants, ωB97M-V's values with 12 outer waters were 0.20 V off on average (34% of their mean size), with a mean error of +0.12. The other methods' average misses were: PBE0-D3(BJ) 0.19, r²SCAN-D4 0.31, CCSD(T) 0.08 (on 12). Between like-charged cases that differ only in the ion or the ligand, the 104 changes were off by 35% of their measured mean size, and 96% of the 83 of 0.2 V or more had the right sign. Within one oxidation state, the 46 changes were off by 14% of their measured mean size, and 100% of the 35 of 0.2 V or more had the right sign. The check of ωB97M-V, whose marks were 0.3 V, 50% and 85%, was passed. For the 11 with this case's charges, the mean error was +0.10, with a standard deviation of 0.11. For the 4 with this ion, the mean error was +0.07. For the 5 with this ligand, the mean error was +0.09, with a standard deviation of 0.03.", "scatter": "Independent searches of one solute's outer waters scatter by about 6 kJ/mol, which here is a standard deviation of about 0.08 in the value.", "standard potential against the hydrogen electrode, in V": {"ωB97M-V": -0.01, "PBE0-D3(BJ)": -0.08, "r²SCAN-D4": -0.28}, "agreement": "The 3 methods agree in sign, and span 0.27. They share the structures and the model of the water, whose errors aren't in that spread."}, {"model": "with no outer waters", "equation": "[V(NH₃)(H₂O)₅]³⁺ + e⁻ ⇌ [V(NH₃)(H₂O)₅]²⁺", "known_error": "Against 76 potentials that were measured, or follow from measured constants, ωB97M-V's values with no outer waters were 0.47 V off on average (83% of their mean size), with a mean error of +0.43. The other methods' average misses were: PBE0-D3(BJ) 0.36, r²SCAN-D4 0.27, LC-ωPBE-D3(BJ) 0.44, CCSD(T) 0.29 (on 12). Between like-charged cases that differ only in the ion or the ligand, the 104 changes were off by 29% of their measured mean size, and 99% of the 83 of 0.2 V or more had the right sign. Within one oxidation state, the 46 changes were off by 18% of their measured mean size, and 100% of the 35 of 0.2 V or more had the right sign. The check of ωB97M-V, whose marks were 0.3 V, 50% and 85%, was missed. For the 11 with this case's charges, the mean error was +0.71, with a standard deviation of 0.29. For the 4 with this ion, the mean error was +0.40. For the 5 with this ligand, the mean error was +0.44, with a standard deviation of 0.12.", "standard potential against the hydrogen electrode, in V": {"ωB97M-V": 0.66, "PBE0-D3(BJ)": 0.47, "r²SCAN-D4": 0.3, "LC-ωPBE-D3(BJ)": 0.57}, "agreement": "The 4 methods agree in sign, and span 0.36, or 55% of ωB97M-V's value. They share the structures and the model of the water, whose errors aren't in that spread.", "in_another_continuum": {"ωB97M-V in C-PCM": 1.2}}], "free_energy's_parts_kJ_per_mol, with H₂ as the reductant": {"ωB97M-V energy in a vacuum": 20.0, "ωB97M-V SMD solvation": 1063.6, "the protons' cited hydration": -1112.5, "B3LYP-D4 nuclear motion, with spin and symmetry": -35.0, "total with no outer waters": -63.9, "ωB97M-V change to the model with outer waters": 65.2, "total with 12 outer waters": 1.2}, "species": [{"species": "[V(NH₃)(H₂O)₅]³⁺", "spin": "triplet", "spins_tried": ["triplet"], "ωB97M-V_⟨S²⟩": 2.005, "coordination_number": 6, "shape": "octahedral", "opposite_each_other": ["H₂O and H₂O", "H₂O and H₂O", "H₂O and NH₃"], "bonds_to_the_centre": [{"donor": "NH₃", "B3LYP-D4_lengths_Å": [2.099], "ωB97M-V_bond_orders": [0.43]}, {"donor": "H₂O", "B3LYP-D4_lengths_Å": [2.008, 2.009, 2.018, 2.023, 2.065], "ωB97M-V_bond_orders": [0.41, 0.41, 0.4, 0.39, 0.33]}], "ωB97M-V_charges_e": {"V": 1.57, "NH₃": 0.28, "H₂O, on average": 0.23}, "ωB97M-V_spin_on_the_centre": 2.0, "most_positive_proton": {"on": "O", "ωB97M-V_charge_e": 0.459, "B3LYP-D4_bond_length_Å": 0.973}, "ωB97M-V_levels_eV": {"highest filled": -11.248, "lowest empty": -1.344}, "ωB97M-V_dipole_D": 4.13, "ωB97M-V_SMD_solvation_energy_kJ_per_mol": -1930.6, "B3LYP-D4_zero_point_energy_kJ_per_mol": 428.3, "symmetry_number": 4, "searched": {"relaxations by the learned potential": 132, "constitutions ranked by DFT": 4, "forms that DFT began to relax": 7}, "other_forms": [{"form": "[V(NH₃)(H₂O)₆]³⁺", "spin": "triplet", "shape": "capped octahedral", "donors": {"NH₃": 1, "H₂O": 6}, "free_energy_above_it_with_no_outer_waters_kJ_per_mol": {"ωB97M-V": 31.5, "PBE0-D3(BJ)": 37.0, "r²SCAN-D4": 24.7, "LC-ωPBE-D3(BJ)": 40.9}}], "B3LYP-D4_harmonic_wavenumbers_cm⁻¹": "59 92 104 131 137 151 165 174 174 185 188 197 205 224 243 245 283 291 307 336 396 402 453 459 461 466 639 650 664 675 677 692 706 1268 1573 1574 1580 1582 1583 1585 1588 3431 3534 3539 3707 3711 3712 3716 3723 3790 3791 3793 3793 3798", "B3LYP-D4_atoms_Å": "V 0.000 0.000 0.000; N -2.031 0.443 0.289; H -2.271 1.388 -0.028; H -2.636 -0.205 -0.228; H -2.310 0.379 1.275; O 1.992 -0.438 -0.319; O 0.419 1.946 0.334; O -0.156 0.378 -1.966; O 0.166 -0.389 1.978; O -0.401 -1.942 -0.320; H 0.914 -0.907 2.323; H 1.253 2.342 0.025; H -0.530 1.208 -2.312; H -0.891 -2.489 0.320; H 2.463 -1.013 0.309; H -0.067 0.275 2.651; H 2.607 0.273 -0.569; H 0.159 2.398 1.155; H 0.218 -2.519 -0.800; H 0.502 0.051 -2.605", "its_clusters_with_outer_waters": [{"hydrogen_bonds_given_to_the_outer_waters": 11, "hydrogen_bonds_taken_from_them": 1, "ωB97M-V_charge_on_them_e": 0.89, "B3LYP-D4_bonds_to_the_centre_Å": {"NH₃": [2.122], "H₂O": [1.97, 2.005, 2.017, 2.056, 2.093]}, "ωB97M-V_chemical_potential_less_that_with_no_outer_waters_kJ_per_mol": -78.9}], "the_first_cluster's_B3LYP-D4_atoms_Å": "V 0.000 0.000 0.000; N -2.112 0.092 -0.183; H -2.570 0.146 0.731; H -2.406 0.921 -0.708; H -2.504 -0.725 -0.666; O 2.071 -0.179 0.247; O -0.095 1.846 0.807; O 0.250 0.851 -1.760; O -0.242 -0.757 1.896; O 0.021 -1.847 -0.781; H 0.616 -0.988 2.336; H 0.684 2.475 0.711; H -0.137 1.761 -1.958; H -0.802 -2.252 -1.180; H 2.340 -0.354 1.185; H -0.660 -0.103 2.520; H 2.659 0.550 -0.100; H -0.430 1.885 1.745; H 0.828 -2.114 -1.292; H 1.104 0.733 -2.284; O -0.777 3.210 -2.230; H -0.238 3.966 -1.899; H -0.916 3.387 -3.173; O 2.526 0.520 -3.016; H 3.054 1.003 -2.343; H 2.663 -0.426 -2.800; O 2.488 -2.049 -1.811; H 2.700 -1.584 -0.976; H 3.051 -2.838 -1.836; O 2.669 3.966 3.113; H 2.258 4.735 3.541; H 3.624 4.104 3.220; O 1.743 1.610 4.249; H 1.951 1.624 5.196; H 2.116 2.448 3.882; O 0.734 5.310 -1.190; H 1.326 5.745 -1.825; H 0.186 6.026 -0.828; O -2.951 2.475 4.696; H -2.947 3.445 4.732; H -3.006 2.197 5.624; O 3.552 1.795 -0.762; H 3.050 2.536 -0.331; H 4.472 1.878 -0.469; O 1.914 3.501 0.500; H 1.562 4.272 -0.003; H 2.198 3.811 1.391; O -0.840 1.423 3.312; H 0.001 1.546 3.811; H -1.575 1.811 3.846; O -2.303 -2.692 -1.702; H -2.383 -2.745 -2.668; H -2.601 -3.557 -1.378; O 2.267 -0.691 2.871; H 2.185 0.122 3.431; H 2.857 -1.301 3.338"}, {"species": "[V(NH₃)(H₂O)₅]²⁺", "spin": "quartet", "spins_tried": ["quartet"], "ωB97M-V_⟨S²⟩": 3.753, "coordination_number": 6, "shape": "octahedral", "opposite_each_other": ["H₂O and H₂O", "H₂O and H₂O", "H₂O and NH₃"], "bonds_to_the_centre": [{"donor": "NH₃", "B3LYP-D4_lengths_Å": [2.191], "ωB97M-V_bond_orders": [0.31]}, {"donor": "H₂O", "B3LYP-D4_lengths_Å": [2.165, 2.165, 2.166, 2.168, 2.179], "ωB97M-V_bond_orders": [0.24, 0.24, 0.24, 0.24, 0.23]}], "ωB97M-V_charges_e": {"V": 1.15, "NH₃": 0.18, "H₂O, on average": 0.13}, "ωB97M-V_spin_on_the_centre": 2.96, "most_positive_proton": {"on": "O", "ωB97M-V_charge_e": 0.434, "B3LYP-D4_bond_length_Å": 0.971}, "ωB97M-V_levels_eV": {"highest filled": -7.75, "lowest empty": 0.347}, "ωB97M-V_dipole_D": 2.64, "ωB97M-V_SMD_solvation_energy_kJ_per_mol": -867.0, "B3LYP-D4_zero_point_energy_kJ_per_mol": 419.0, "symmetry_number": 4, "searched": {"relaxations by the learned potential": 132, "constitutions ranked by DFT": 3, "forms that DFT began to relax": 7}, "B3LYP-D4_harmonic_wavenumbers_cm⁻¹": "66i 28i 23 71 85 98 105 111 112 120 126 128 149 149 160 294 300 332 350 358 365 375 380 382 397 402 523 530 540 549 554 565 575 1212 1580 1583 1587 1588 1590 1593 1594 3444 3548 3550 3750 3752 3752 3752 3753 3823 3823 3824 3824 3825", "B3LYP-D4_atoms_Å": "V 0.000 0.000 0.000; N -1.161 -1.455 1.157; H -0.999 -2.418 0.847; H -2.173 -1.310 1.108; H -0.921 -1.436 2.152; O 1.061 1.501 -1.170; O 1.292 -1.582 -0.725; O 1.358 0.267 1.667; O -1.209 1.613 0.790; O -1.263 -0.298 -1.733; H -1.259 2.421 0.255; H 1.525 1.197 -1.966; H 1.170 -1.853 -1.650; H 2.310 0.227 1.481; H -2.089 -0.796 -1.623; H 1.233 1.065 2.206; H 2.249 -1.461 -0.617; H -2.124 1.420 1.050; H -1.505 0.494 -2.240; H 1.698 2.064 -0.701", "its_clusters_with_outer_waters": [{"hydrogen_bonds_given_to_the_outer_waters": 10, "hydrogen_bonds_taken_from_them": 2, "ωB97M-V_charge_on_them_e": 0.57, "B3LYP-D4_bonds_to_the_centre_Å": {"NH₃": [2.201], "H₂O": [2.143, 2.174, 2.175, 2.18, 2.203]}, "ωB97M-V_chemical_potential_less_that_with_no_outer_waters_kJ_per_mol": -20.8}], "the_first_cluster's_B3LYP-D4_atoms_Å": "V 0.000 0.000 0.000; N -0.530 -1.329 1.673; H -0.327 -2.314 1.486; H -1.531 -1.276 1.884; H -0.037 -1.095 2.538; O 0.505 1.356 -1.660; O 1.562 -1.359 -0.665; O 1.475 0.986 1.256; O -1.568 1.365 0.658; O -1.363 -1.082 -1.250; H -1.988 1.903 -0.057; H 1.446 1.304 -1.955; H 1.586 -1.447 -1.647; H 2.380 0.932 0.875; H -1.835 -1.863 -0.865; H 1.269 1.929 1.424; H 2.443 -1.003 -0.421; H -2.320 0.859 1.071; H -2.039 -0.538 -1.714; H 0.330 2.317 -1.504; O -3.026 0.589 -2.740; H -2.299 0.503 -3.394; H -2.877 1.465 -2.317; O -2.573 2.938 -1.356; H -1.751 3.481 -1.399; H -3.293 3.550 -1.142; O 1.646 -1.300 -3.435; H 0.840 -0.857 -3.791; H 1.845 -2.035 -4.034; O 3.750 0.287 -0.088; H 3.717 0.599 -1.023; H 4.685 0.188 0.143; O -4.852 -0.513 -0.830; H -4.258 -0.221 -1.550; H -5.004 -1.469 -0.992; O -2.584 -3.254 -0.175; H -3.496 -3.354 -0.531; H -2.128 -4.074 -0.417; O -0.067 3.963 -1.114; H 0.067 3.971 -0.135; H 0.435 4.709 -1.475; O 3.045 0.922 -2.632; H 3.423 1.484 -3.325; H 2.730 0.101 -3.079; O 0.097 3.370 1.539; H -0.093 3.910 2.321; H -0.645 2.727 1.454; O -5.180 -3.285 -1.152; H -5.863 -3.704 -0.605; H -5.329 -3.626 -2.049; O -0.525 0.359 -4.014; H -0.326 0.956 -4.752; H -0.201 0.827 -3.205; O -3.567 -0.182 1.552; H -4.067 -0.321 0.704; H -4.204 0.218 2.163"}], "run_times": ["a search by a learned potential (OrbMol-v2, with a cheap continuum), with single points and forces by B3LYP-D4 in C-PCM water in PySCF, 2 runs (23 atoms): 222 to 232 s each on 8 vCPUs (AMD EPYC, Intel Xeon).", "relaxation of the likeliest forms by B3LYP-D4 in C-PCM water, in PySCF, 2 runs (23 atoms): 431 to 1,210 s each on 8 vCPUs (AMD EPYC, Intel Xeon).", "a search by a learned potential (OrbMol-v2, with a cheap continuum), with single points by B3LYP-D4 in C-PCM water in PySCF (3 atoms): 18 s on 8 vCPUs (AMD EPYC).", "relaxation of the likeliest forms by B3LYP-D4 in C-PCM water, in PySCF (3 atoms): 17 s on 4 vCPUs (AMD EPYC).", "vibrations by B3LYP-D4 in C-PCM water, in PySCF, 2 runs (2 to 3 atoms): 5 to 7 s each on 4 vCPUs (AMD EPYC).", "def2-TZVPD single points in PySCF, in four functionals in SMD water, and in ωB97M-V also in C-PCM and a vacuum, 10 runs (2 to 23 atoms): 5 to 947 s each on 4 vCPUs (AMD EPYC, Intel Xeon).", "vibrations by B3LYP-D4 in C-PCM water, in PySCF, 3 runs (20 to 23 atoms): 362 to 799 s each on 16 vCPUs (AMD EPYC, Intel Xeon).", "a search of outer waters by a learned potential (OrbMol-v2, with a cheap continuum), 2 runs (56 atoms): 615 to 710 s each on 32 vCPUs (Intel Xeon).", "relaxation with outer waters by B3LYP-D4 in C-PCM water, in PySCF, 3 runs (56 atoms): 1,021 to 2,640 s each on 16 vCPUs (AMD EPYC, Intel Xeon).", "vibrations with outer waters by B3LYP-D4 in C-PCM water, in PySCF, 6 runs (56 atoms): 2,115 to 3,638 s each on 32 vCPUs (AMD EPYC, Intel Xeon).", "def2-TZVPD single points in PySCF, in three functionals in SMD water, 2 runs (56 atoms): 1,245 to 1,536 s each on 16 vCPUs (AMD EPYC).", "a search of outer waters by a learned potential (OrbMol-v2, with a cheap continuum), with a closed-shell stand-in for the centre (56 atoms): 2,103 s on 32 vCPUs (AMD EPYC).", "relaxation by B3LYP-D4 in C-PCM water, in PySCF (2 atoms): 17 s on 4 vCPUs (AMD EPYC)."]}